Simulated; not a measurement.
{"formula": "LaZn2", "space_group": "P6/mmm", "property": "Bader charges", "method": {"name": "r²SCAN, with Bader's analysis of the density", "program": "our DFT code", "known_error": "In our tests on over 100 crystals, our DFT code's and VASP's mean charges of an element differed by 0.01 e in the median, and by about 0.3 e at most, in perchlorates, where our DFT code's match a calculation with all the electrons."}, "notes": ["A Bader charge is not an oxidation state: in a salt it's usually smaller, and in an alloy it also counts how the atoms share the space.", "Our own script averages the atoms' charges, and gives any maximum of the density on a bond between two like atoms of a non-metal or metalloid to those atoms.", "Electrons between the atoms, as in an electride, count as an atom's unless the density has a maximum there."], "caution": "The crystal's structure or ground state is in some doubt; see the notes after the results.", "values": {"mean_charges_e": {"La": 1.34, "Zn": -0.67}, "mean_basin_volumes_Å3": {"La": 23.9, "Zn": 22.3}}, "structure": {"cell": {"a": 4.591, "c": 3.757}, "sites": [["La", "1a", 0, 0, 0], ["Zn", "2d", "1/3", "2/3", 0.5]], "relaxed_in": "r²SCAN", "starting_structure": "a calculated one from the Alexandria database"}, "ground_state": {"method": "r²SCAN", "program": "our DFT code", "energy_above_hull_meV_per_atom": 28, "magnetic_order": "ferromagnetic"}, "notes_on_the_results": {"notes": ["The remaining notes are on the crystal's structure and ground state.", "The crystal lies 28 meV per atom above another structure of this formula, one from the Materials Project in space group Imma.", "DFT often gives a metal weak moments that the real one lacks, so this one's may not be real."]}, "run_times": {"this_property": ["Our DFT code, r²SCAN single point with Bader charges (3 atoms, 4,050 k-points, spin-polarised): 49 s on 4 vCPUs (AMD EPYC)."]}}